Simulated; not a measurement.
{"formula": "Si", "space_group": "I-43m", "property": "infrared spectrum", "method": {"name": "r²SCAN, from the harmonic vibrations at Γ and the Born charges", "program": "dft", "known_error": "In our tests of r²SCAN on 200 measured infrared and Raman lines of 41 crystals, half of the frequencies were within 1.6% and nine in ten within 7%, soft ones worst, but no intensity was compared with a measurement."}, "notes": ["By symmetry, the optical modes are 3A1 + 5E, seen in Raman spectra alone; 10T2, seen in both Raman and infrared spectra; and 2A2 + 7T1, seen in neither.", "Only a few kinds of bond are examined in naming a mode's motion, so it may also stretch others.", "The remaining notes are on the crystal's structure and ground state.", "The gap in r²SCAN is typically 20 to 30% too narrow, by our tests."], "caution": "The crystal's structure or ground state is in some doubt; see the notes after the results.", "structure": {"cell": {"a": 10.061}, "sites": [["Si", "2a", 0, 0, 0], ["Si", "8c", 0.1357, 0.1357, 0.1357], ["Si", "12d", 0.25, 0.5, 0], ["Si", "24g", 0.0847, 0.0847, 0.3567]], "relaxed_in": "r²SCAN", "starting_structure": "a calculated one from the Alexandria database"}, "values": {"infrared_active_lines": 10, "strongest_line_cm-1": 356, "its_intensity_km_per_mol": 5.92, "total_intensity_km_per_mol": 14.8, "highest_polar_longitudinal_frequency_cm-1": 517, "lines": [{"frequency_cm-1": 124, "symmetry": "T1", "relative_intensity": null, "raman_active": false}, {"frequency_cm-1": 152, "symmetry": "T2", "relative_intensity": 0, "raman_active": true}, {"frequency_cm-1": 161, "symmetry": "T1", "relative_intensity": null, "raman_active": false}, {"frequency_cm-1": 174, "symmetry": "E", "relative_intensity": null, "raman_active": true}, {"frequency_cm-1": 175, "symmetry": "T2", "relative_intensity": 2, "raman_active": true}, {"frequency_cm-1": 191, "symmetry": "A2", "relative_intensity": null, "raman_active": false}, {"frequency_cm-1": 195, "symmetry": "T1", "relative_intensity": null, "raman_active": false}, {"frequency_cm-1": 202, "symmetry": "T2", "relative_intensity": 0, "raman_active": true}, {"frequency_cm-1": 295, "symmetry": "T1", "relative_intensity": null, "raman_active": false}, {"frequency_cm-1": 297, "symmetry": "T2", "relative_intensity": 9, "raman_active": true}, {"frequency_cm-1": 315, "symmetry": "E", "relative_intensity": null, "raman_active": true}, {"frequency_cm-1": 323, "symmetry": "A1", "relative_intensity": null, "raman_active": true}, {"frequency_cm-1": 356, "symmetry": "T2", "relative_intensity": 100, "raman_active": true}, {"frequency_cm-1": 386, "symmetry": "T1", "relative_intensity": null, "raman_active": false, "motion": "stretches Si–Si"}, {"frequency_cm-1": 388, "symmetry": "E", "relative_intensity": null, "raman_active": true}, {"frequency_cm-1": 403, "symmetry": "A1", "relative_intensity": null, "raman_active": true, "motion": "stretches Si–Si"}, {"frequency_cm-1": 417, "symmetry": "T2", "relative_intensity": 2, "raman_active": true, "motion": "stretches Si–Si"}, {"frequency_cm-1": 437, "symmetry": "T1", "relative_intensity": null, "raman_active": false, "motion": "stretches Si–Si"}, {"frequency_cm-1": 439, "symmetry": "T2", "relative_intensity": 38, "raman_active": true, "motion": "stretches Si–Si"}, {"frequency_cm-1": 449, "symmetry": "A1", "relative_intensity": null, "raman_active": true, "motion": "stretches Si–Si"}, {"frequency_cm-1": 464, "symmetry": "E", "relative_intensity": null, "raman_active": true, "motion": "stretches Si–Si"}, {"frequency_cm-1": 465, "symmetry": "T2", "relative_intensity": 34, "raman_active": true, "motion": "stretches Si–Si"}, {"frequency_cm-1": 498, "symmetry": "A2", "relative_intensity": null, "raman_active": false, "motion": "stretches Si–Si"}, {"frequency_cm-1": 501, "symmetry": "T1", "relative_intensity": null, "raman_active": false, "motion": "stretches Si–Si"}, {"frequency_cm-1": 503, "symmetry": "T2", "relative_intensity": 8, "raman_active": true, "motion": "stretches Si–Si"}, {"frequency_cm-1": 517, "symmetry": "T2", "relative_intensity": 58, "raman_active": true, "motion": "stretches Si–Si"}, {"frequency_cm-1": 529, "symmetry": "E", "relative_intensity": null, "raman_active": true, "motion": "stretches Si–Si"}]}, "measured": ["Measured on Si (diamond, Fd-3m): zone-centre LO phonon 519 cm⁻¹ (300 K).", "Measured on Si (Fd-3m): zone-centre LO phonon 520 cm⁻¹ (Raman scattering).", "Measured on Si (Fd-3m): zone-centre LO phonon 15.5 THz (degenerate LO and TO at zone centre)."], "ground_state": {"method": "r²SCAN", "program": "dft", "energy_above_hull_meV_per_atom": 108, "magnetic_order": "none"}, "notes_on_the_results": {"notes": ["A flat surface's strongest phonon polariton, at which the permittivity is −1, lies at 357 cm⁻¹.", "The lines are at their harmonic, transverse frequencies. Stability away from Γ wasn't calculated. Intensities are areas, averaged over directions and for a mole of the formula as it's written. A relative one has the largest as 100, and is null where symmetry forbids the line.", "The remaining notes are on the crystal's structure and ground state.", "Another structure of this formula, a measured one (COD 4104917) in space group Fd-3m, lies 108 meV per atom below the crystal."]}, "run_times": {"this_property": ["r²SCAN DFPT Γ-point phonons, permittivity and Born charges with their ground state (23 atoms, 3×3×3 k-mesh, 4×4×4 k-mesh for the density and further k-points of its own for the field's response): 90 s on 16 vCPUs (Intel Xeon)."]}}